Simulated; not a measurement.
{"formula": "K4Be3O5", "space_group": "C2/c", "property": "lattice thermal conductivity", "of": {"temperature_K": 300}, "method": {"name": "the phonons' Boltzmann equation with three-phonon, four-phonon and isotope scattering, and wave-like tunnelling between branches, on forces from r²SCAN", "program": "The DFT code, phono3py 4.13 and FourPhonon 1.3, with our own scripts for the force constants", "known_error": "In our test of r²SCAN near 300 K on 7 crystals with such strongly damped phonons, it was typically a factor of 1.4 from the measured value, and mostly too low."}, "notes": ["The crystal is taken as perfectly ordered, and any mixing of its elements on one kind of site, as in a solid solution, would usually lower the conductivity, and greatly if their masses differ widely.", "The conductivity is a mean over directions, for the perfect lattice as it is at 0 K, whether or not that survives to this temperature.", "The force constants were fitted to the forces in 70 randomly displaced supercells, with Born charges found by perturbation theory with r²SCAN.", "The strongest bonds set the cubic forces' share, which says little of a loosely held atom.", "The carriers' medians are weighted by the heat that each mode carries, and that of the free path needn't be the product of the other two. These medians follow whichever modes still carry the heat, so more scattering can raise them.", "The carriers' speed along a direction is only its part that way, and the figures that name no direction are of the mean.", "Branches are counted from the lowest at each wavevector.", "The phonons' mesh has 250 wavevectors, and a listed mode's share of the heat is that of all its equivalent wavevectors together. The modes nearest Γ also stand for the longer waves that the mesh misses, so their shares, and those of the lowest frequencies, depend on the mesh. The four-phonon rates are sampled at random, so the lifetime and share of a mode that is scattered mostly that way can be far off.", "Tunnelling between branches is in the conductivity, and is left out of the shares of the heat and of the medians.", "An element's sites are numbered in the order in which the structure lists them.", "Wavevectors q are in the reciprocal axes of the conventional cell.", "The remaining notes are on the crystal's structure and ground state.", "The gap in r²SCAN is typically 20 to 30% too narrow, by our tests."], "caution": "Some of these results are doubtful; see the notes after them.", "values": {"conductivity_W_per_m_K": 1.7, "conductivity_by_axis_W_per_m_K": {"a": 0.92, "b": 3.2, "c": 1.0}, "isotopically_pure_conductivity_W_per_m_K": 1.7, "conductivity_in_100_nm_grains_W_per_m_K": 1.6, "conductivity_by_axis_within_one_100_nm_grain_W_per_m_K": {"a": 0.85, "b": 3.1, "c": 0.91}, "frequency_below_which_heat_is_carried_in_100_nm_grains_cm-1": {"50%": 289, "90%": 466}, "percent_of_heat_by_the_lowest_three_branches_in_100_nm_grains": 24, "lattice_thermal_diffusivity_mm2_per_s": 0.82, "isochoric_heat_capacity_MJ_per_m3_K": 2.08, "heat_carriers": {"median_free_path_nm": 3.1, "median_speed_km_per_s": 4.4, "median_lifetime_ps": 0.51, "percent_of_heat_capacity_that_carries_half_the_heat": 2.5}, "heat_carriers_along_the_best_direction": {"median_speed_km_per_s": 7.3, "median_lifetime_ps": 0.37, "percent_of_heat_capacity_that_carries_half_the_heat": 2.0}, "heat_carriers_along_the_worst_direction": {"median_speed_km_per_s": 2.1, "median_lifetime_ps": 3.3, "percent_of_heat_capacity_that_carries_half_the_heat": 0.26}, "frequency_below_which_heat_is_carried_cm-1": {"50%": 289, "90%": 465}, "percent_of_heat_by_frequency_cm-1": {"0 to 100": 33, "100 to 200": 8, "200 to 300": 17, "300 to 400": 23, "400 to 500": 13, "500 to 600": 3, "over 600": 3}, "percent_of_heat_by_branch": {"1": 11, "2": 10, "3": 7, "4": 2, "5": 1, "6": 1, "7 to 72": 69}, "modes_that_carry_the_most_heat": [{"branch": 3, "at": "q = (0, 0, 1/5)", "equivalent_wavevectors": 2, "frequency_cm-1": 38, "speed_km_per_s": 5.2, "lifetime_ps": 7.2, "percent_of_heat": 2.3}, {"branch": 3, "at": "q = (1/5, 0, −1/5)", "equivalent_wavevectors": 2, "frequency_cm-1": 38, "speed_km_per_s": 5.0, "lifetime_ps": 5.9, "percent_of_heat": 1.8}, {"branch": 1, "at": "q = (0, 0, 1/5)", "equivalent_wavevectors": 2, "frequency_cm-1": 19, "speed_km_per_s": 2.7, "lifetime_ps": 18, "percent_of_heat": 1.6}, {"branch": 3, "at": "q = (1/5, 0, 0)", "equivalent_wavevectors": 2, "frequency_cm-1": 38, "speed_km_per_s": 5.1, "lifetime_ps": 4.3, "percent_of_heat": 1.4}, {"branch": 2, "at": "q = (1/5, 1/5, −1/5)", "equivalent_wavevectors": 4, "frequency_cm-1": 43, "speed_km_per_s": 3.9, "lifetime_ps": 3.3, "percent_of_heat": 1.3}, {"branch": 2, "at": "q = (0, 1/5, 1/5)", "equivalent_wavevectors": 4, "frequency_cm-1": 43, "speed_km_per_s": 3.5, "lifetime_ps": 3.9, "percent_of_heat": 1.3}, {"branch": 2, "at": "q = (1/5, 0, 0)", "equivalent_wavevectors": 2, "frequency_cm-1": 24, "speed_km_per_s": 3.1, "lifetime_ps": 10, "percent_of_heat": 1.2}, {"branch": 1, "at": "q = (0, 1/5, 1/5)", "equivalent_wavevectors": 4, "frequency_cm-1": 33, "speed_km_per_s": 2.8, "lifetime_ps": 5.7, "percent_of_heat": 1.2}], "heat_capacity_weighted_anharmonic_linewidth_percent_of_frequency": 6.8, "cubic_forces_at_classical_thermal_displacements_percent_of_harmonic": 17, "four_phonon_percent_of_heat_carrying_phonons_scattering": 17, "tunnelling_percent_of_conductivity": 28}, "structure": {"cell": {"a": 10.28, "b": 7.214, "c": 10.733, "beta": 118.1}, "sites": [["K", "8f", 0.1659, 0.107, 0.0937], ["K", "8f", 0.1726, 0.4203, 0.5767], ["Be", "4e", 0, 0.2314, 0.25], ["Be", "4e", 0, 0.5197, 0.25], ["Be", "4e", 0, 0.8096, 0.25], ["O", "4e", 0, 0.021, 0.25], ["O", "8f", 0.052, 0.324, 0.8783], ["O", "8f", 0.1274, 0.3609, 0.2672]], "relaxed_in": "r²SCAN", "starting_structure": "a calculated one from the Materials Project"}, "ground_state": {"method": "r²SCAN", "program": "dft", "energy_above_hull_meV_per_atom": 0, "magnetic_order": "none"}, "notes_on_the_results": {"notes": ["The conductivity would be 18% higher without four-phonon scattering, and 1% lower in the relaxation-time approximation.", "Our own correction for the longest sound waves, which phono3py's mesh samples poorly, gives 5% of the conductivity.", "The grains' walls are taken to scatter every phonon. The conductivity in grains includes 0.47 W/(m K) of tunnelling, which was calculated again with the walls' scattering added to the modes' widths. The values by axis within one grain include tunnelling.", "Tunnelling isn't calculated again for the mean values without four-phonon scattering and with one isotope of each element, but is held at 0.47 W/(m K).", "By the fitted force constants, the lowest optical mode at Γ is 67 cm⁻¹, with 99% of its kinetic energy on K (65% on K1 and 34% on K2); and the lowest mode of the waves that double the cell, at q = (0, 0, 1/2), is 41 cm⁻¹, with 75% of its kinetic energy on K (39% on K1 and 36% on K2) and 19% on O. A mode can be low because its atoms are heavy, so these shares needn't show which atom is held most loosely.", "At 300 K its phonons are strongly damped. Heat then also shifts their frequencies, which is left out, and can change the value by a third or more.", "A separate calculation of its harmonic spectrum, by frozen waves, found no imaginary mode at its own wavevectors."]}, "run_times": {"this_property": ["Drawing of randomly displaced supercells: 2 s on 4 vCPUs (AMD EPYC).", "r²SCAN single point, 72 runs: from 7 s (72 atoms, 4 k-points) to 23 s (120 atoms, 6 k-points) on 16 vCPUs (AMD EPYC), summing to 15 min.", "r²SCAN single point, 2 runs (72 atoms, 2 k-points): 13 to 14 s each on 4 vCPUs (AMD EPYC).", "r²SCAN DFPT permittivity and Born charges with their ground state (24 atoms, 40 k-points, further k-points of its own for the field's response): 30 s on 4 vCPUs (Intel Xeon 6975P-C).", "phono3py and FourPhonon, phonon Boltzmann transport with three-phonon scattering and randomly sampled four-phonon processes, after a fit of force constants to given forces (24 atoms, 250 three-phonon q-points): 6.5 min on 16 vCPUs (AMD EPYC).", "Together these used 5.7 vCPU-hours."]}}